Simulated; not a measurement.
{"formula": "Ba2ZnSb2", "space_group": "Ibam", "property": "point defect", "of": {"defect": "Ba vacancy"}, "method": {"name": "HSE06 supercell at one k-point, with the atoms held where r²SCAN+rVV10 left them after a search in PBEsol, and corrected for its size", "program": "VASP 6.6.1, with our DFT code for the band gap and the permittivities, and pydefect 0.10.1 for the correction", "known_error": "This sort of defect wasn't checked systematically, but donors' levels deeper than 0.1 eV were 0.3 eV from measured ones on average, and anion vacancies' 0.5 eV."}, "notes": ["Charges from +2 to −2 were calculated, in a supercell of 50 atoms whose images lie 13.1 Å apart. There, at one mean-value k-point, away from Γ, VASP relaxed 25 defect structures with PBEsol, and then, with r²SCAN+rVV10, the best at each charge that the defect held. A relaxation stops, often at its first step in the second functional, once it is predicted to gain under 4 meV more in the first or 8 meV in the second, and that gain is counted. One that runs out of steps may have up to 50 meV left. The size correction (after Kumagai and Oba) uses a static permittivity of 16 to 23 by axis.", "At a charge of 0 or above, the vacancy's holes can bond the anions around it in many ways. So further starting structures brought those anions together, or moved one towards the empty site. The most promising new structures, if any, were also relaxed in r²SCAN+rVV10, and count where it finds them clearly lower. A still lower one isn't ruled out.", "A shallow level's depth isn't the hybrid's own, since the model takes its mass and permittivity from the study in r²SCAN.", "The remaining notes are on the crystal's structure and ground state.", "Without spin–orbit coupling, a narrow gap in r²SCAN+rVV10 of a compound of Sb, Te, Hg or Tl can be too wide as well as too narrow.", "With spin–orbit coupling a gap in r²SCAN+rVV10 is usually too narrow, so it needn't be nearer the real one than the gap without."], "caution": "Some of these results are doubtful; see the notes after them.", "structure": {"cell": {"a": 7.197, "b": 14.161, "c": 6.966}, "sites": [["Ba", "8j", 0.2038, 0.3632, 0], ["Zn", "4a", 0, 0, 0.25], ["Sb", "8j", 0.2054, 0.1104, 0]], "relaxed_in": "r²SCAN+rVV10", "starting_structure": "a measured one from the Crystallography Open Database"}, "values": {"host_band_gap_eV": 0.8, "stable_charges": [0, -1, -2], "transition_levels": [{"charges": "0/-1", "above_valence_band_eV": 0.02, "below_conduction_band_eV": 0.78, "kind": "shallow acceptor"}, {"charges": "-1/-2", "above_valence_band_eV": 0.07, "below_conduction_band_eV": 0.72, "kind": "shallow acceptor"}]}, "ground_state": {"method": "r²SCAN+rVV10", "program": "our DFT code", "energy_above_hull_meV_per_atom": 0, "magnetic_order": "none"}, "notes_on_the_results": {"notes": ["VASP then ran HSE06 on three of the defect's structures and on the perfect cell, with the atoms held. Those are the states that were stable in r²SCAN or might become so, and the hybrid hasn't tested any other charge. The valence-band top is the perfect cell's highest level, moved by r²SCAN's step from its k-point to the true top, and the gap of 0.8 eV is HSE06's by our DFT code. These values leave out spin–orbit coupling, which narrows the ground state's gap by 0.20 eV.", "As the Fermi level rises through the gap, the defect's charge goes from 0 to −1, then −2. (0/−1) is shallow: no deeper state of its hole was found, and a hydrogen-like model with a calculated band mass of 0.47 free-electron masses binds it by roughly 0.019 eV. (−1/−2) is shallow: no deeper state of its hole was found, and a hydrogen-like model with a calculated band mass of 0.47 free-electron masses binds it by roughly 0.075 eV. No positive state was found to be stable in the gap.", "Counting from the valence-band top, the study from r²SCAN+rVV10's energies, in the same gap, has (0/−1) shallow, about 0.019 eV from the valence-band top by a hydrogen-like model; (−1/−2) shallow, about 0.075 eV from the valence-band top by a hydrogen-like model.", "At a charge of −2, its 2 nearest Zn (at first 3.37 Å away) move about 0.7 Å inwards, and its 6 nearest Sb (at first 3.56 to 3.63 Å away) move about 0.05 Å outwards.", "In HSE06 some of the charge is in a band at a charge of −1, so that state is left out.", "These further numbers aren't settled. A state at a charge of −1 isn't counted, since some of the charge is in a band. If it is counted, then by HSE06's own states, at 0, −1 and −2, (−1/−2) lies 0.17 eV above the valence-band top. The energy of so spread a hole depends on the cell. At its one k-point, the perfect crystal's highest filled level lies 0.14 eV below the valence-band top, and the hole gains up to 0.07 eV by exchange with itself."]}, "run_times": {"this_property": ["Our DFT code, r²SCAN single point, 2 runs (10 atoms): 12 s (32 k-points) and 15 s (128 k-points) on 4 vCPUs (AMD EPYC).", "Our DFT code, r²SCAN single point with band energies (10 atoms, 72 k-points, bands at 80 k-points): 10 s on 16 vCPUs (AMD EPYC).", "Our DFT code, r²SCAN single point with band energies, 2 runs (10 atoms): 9 s (48 k-points, bands at 4 k-points) and 18 s (72 k-points, bands at 22 k-points) on 4 vCPUs.", "Our DFT code, HSE06 single point with band energies (10 atoms, 48 k-points, bands at 2 k-points): 3.6 min on 16 vCPUs (AMD EPYC).", "Our DFT code, r²SCAN DFPT Γ-point phonons, permittivity and Born charges with their ground state (10 atoms, 128 k-points, further k-points of its own for the field's response): 8.3 min on 4 vCPUs (Intel Xeon 6975P-C).", "pydefect, finite-size charge corrections, 20 runs: 2 to 4 s each on 4 vCPUs (AMD EPYC), summing to 49 s.", "Its runs, timed or not, include those on the perfect crystal, and the semilocal search for the defect's structures."]}}